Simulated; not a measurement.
{"formula": "Ga2O3", "space_group": "Cmc2_1", "property": "electric field gradients and quadrupole couplings", "method": {"name": "r²SCAN", "program": "dft", "known_error": "In our tests on 74 crystals, 83 quadrupole couplings of various elements lay typically 10% from the measured ones, and within 25% four times in five, though small ones can be far off."}, "notes": ["The gradients are for atoms at rest. Vzz is the tensor's principal value of largest size. A coupling is the size of eQVzz/h, for the isotope's tabulated quadrupole moment Q (Stone, IAEA, INDC(NDS)-0833, 2021). A site's number counts its element's sites in the structure's order.", "The remaining notes are on the crystal's structure and ground state.", "The gap in r²SCAN is typically 20 to 30% too narrow, by our tests."], "caution": "The crystal's structure or ground state is in some doubt; see the notes after the results.", "structure": {"cell": {"a": 9.959, "b": 5.671, "c": 5.073}, "sites": [["Ga", "8b", 0.1636, 0.1654, 0], ["O", "4a", 0, 0.2419, 0.103], ["O", "8b", 0.2132, 0.1251, 0.6508]], "relaxed_in": "r²SCAN", "starting_structure": "a calculated one from the Alexandria database"}, "values": {"sites": {"Ga": {"Vzz_1e21_V_per_m2": -8.91, "asymmetry": 0.26, "Vzz_axis": "towards a neighbouring O", "isotope": "69Ga", "quadrupole_coupling_size_MHz": 36.8, "highest_NQR_line_MHz": 18.6}, "O1": {"Vzz_1e21_V_per_m2": 9.72, "asymmetry": 0.49, "isotope": "17O", "quadrupole_coupling_size_MHz": 6.02, "highest_NQR_line_MHz": 1.73}, "O2": {"Vzz_1e21_V_per_m2": -9.71, "asymmetry": 0.12, "isotope": "17O", "quadrupole_coupling_size_MHz": 6.01, "highest_NQR_line_MHz": 1.8}}}, "measured": ["Measured on Ga2O3 (C2/m): quadrupole coupling 17.4 MHz (for Ga, for ⁶⁹Ga at the four-coordinate site, the larger coupling, by solid-state NMR, on a powder)."], "ground_state": {"method": "r²SCAN", "program": "dft", "energy_above_hull_meV_per_atom": 98, "magnetic_order": "none"}, "notes_on_the_results": {"notes": ["By Löwdin's projections, Ga's p orbital along the axis of Vzz holds 0.41 electrons, and the two across it 0.39 each on average. These counts move charge from anions to cations, so they compare only between sites with like neighbours, and to about 0.03 electron. In our tests an imbalance of under 0.2 electron followed the gradient poorly.", "The remaining notes are on the crystal's structure and ground state.", "The crystal lies 98 meV per atom above another structure of this formula, a measured one (COD 2004987) in space group C2/m."]}, "run_times": {"this_property": ["r²SCAN single point with electric field gradients (10 atoms, 256 k-points): 18 s on 4 vCPUs (Intel Xeon).", "r²SCAN single point (10 atoms, 256 k-points): 24 s on 4 vCPUs (Intel Xeon).", "Together these used 2.8 vCPU-minutes."]}}